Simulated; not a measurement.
{"formula": "CuCrO2", "space_group": "R-3m", "property": "the electronic and static permittivities, Born charges and optical vibrations at Γ", "method": {"name": "the dielectric response, starting from the crystal as relaxed in HSEsol", "program": "our DFT code", "run_in": "HSEsol", "as_run": ["Our DFT code calculated the response to a field and the vibrations at Γ by perturbation theory in HSEsol, for the relaxed crystal, in its magnetic order and averaged over that order's domains. The force constants come from a coarser k-mesh than usual, on which soft polar vibrations come out too soft."], "by_quantity": ["birefringence: HSEsol, of the electrons alone, at long wavelengths; in size", "refractive index: HSEsol, of the electrons alone, at long wavelengths"], "in_general": "Perturbation theory gives the electronic permittivity and, except in most magnets, the Born charges. Where it can't take the ground state's functional, another stands in. Harmonic vibrations give the ions' part. Against measurements, r²SCAN's electronic permittivity was typically 5% off (HSE06's 2%), at worst 31% high or 66% low, and the top frequency 3%. Across 120 crystals, r²SCAN's static permittivity was typically 4% off below 20, and 21% above. Our DFT code gives the electrons' response and force constants. A repeat uses VASP. Our own scripts take slopes where runs give only forces or Berry phases, impose symmetry and sum rules, find the modes, and apply Gonze and Lee's formulas."}, "notes": ["Our DFT code calculated the response to a field and the vibrations at Γ by perturbation theory in HSEsol, for the relaxed crystal, in its magnetic order and averaged over that order's domains. The force constants come from a coarser k-mesh than usual, on which soft polar vibrations come out too soft."], "values": {"electronic_permittivity": 5.73, "static_permittivity": 8.5, "refractive_index": 2.393, "birefringence": 0.283, "lowest_optical_vibration_at_Γ_in_cm⁻¹": 144, "highest_vibration_at_Γ_without_the_longitudinal_shift_in_cm⁻¹": 734, "highest_vibration_at_Γ_with_the_longitudinal_shift_in_cm⁻¹": 799}, "structure": {"cell": {"a": 2.945, "c": 16.924}, "sites": [["Cu", "3a", 0, 0, 0], ["Cr", "3b", 0, 0, 0.5], ["O", "6c", 0, 0, 0.1079]], "relaxed_in": "HSEsol", "starting_structure": "a measured one from the Crystallography Open Database"}, "notes_on_the_results": {"notes": ["Electronic permittivity ε∞, with the ions held: 6.17 in the plane of a and b and 4.84 along c, with a mean of 5.73. Well below the gap and above the vibrations, the mean gives a refractive index of 2.393, and the birefringence is 0.283, with the lower index for a field along c.", "Born charges in e, as means over directions: Cu +0.90 (principal values +0.61, +0.61 and +1.49), Cr +3.11 (principal values +2.07, +3.63 and +3.63), O −2.01 (principal values −2.12, −2.12 and −1.78).", "Static permittivity, with the ions free and the cell held: 9.72 in the plane of a and b and 6.01 along c, with a mean of 8.48. Of the 2.75 that the ions add to the mean, 2.34 comes from the vibration at 520 cm⁻¹ (kinetic energy 67% O and 33% Cr) and 0.38 from that at 718 cm⁻¹ (78% O and 12% Cr). The polar vibrations' mean frequency, weighted by what each adds and taken over inverse squares, is 539 cm⁻¹. That leaves out those under 520 cm⁻¹, which together add only 0.03.", "Optical vibrations at Γ, without the longitudinal shift, in cm⁻¹: 144* (×2), 391*, 474 (×2), 520* (×2), 718*, 734. Those marked * are infrared-active. The lowest one's kinetic energy is 57% Cu, 32% Cr and 11% O, and the highest one's 100% O. With the field that a long polar wave brings, the highest frequency in any direction is 799 cm⁻¹, and that vibration's kinetic energy is 78% O and 13% Cr."]}, "run_times": {"this_calculation": ["Our DFT code, HSEsol DFPT Γ-point phonons with their ground state (16 atoms, 24 k-points, spin-polarised): 35 min on 16 vCPUs (AMD EPYC).", "Our DFT code, HSEsol single point (16 atoms, 24 k-points, spin-polarised): 64 s on 16 vCPUs (AMD EPYC).", "Our DFT code, HSEsol DFPT permittivity and Born charges with their ground state (16 atoms, 24 k-points, spin-polarised): 17 min on 16 vCPUs (Intel Xeon).", "Our DFT code, HSEsol DFPT permittivity and Born charges with their ground state (16 atoms, 126 k-points, spin-polarised): 25 min on 32 vCPUs (AMD EPYC).", "Together these used 27 vCPU-hours."]}}